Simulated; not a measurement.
{"formula": "Mn6O5F7", "space_group": "C2", "property": "magnetic ground state among collinear orders", "method": {"name": "r²SCAN+U (U = 1.7 eV on Mn)", "program": "dft", "known_error": "On oxides and halides with a U in our tests, it told rightly whether a magnet has a net moment or is an antiferromagnet in 158 of 184, missed measured ordered moments by 0.3 μB on average, and gave an order to 10 of 11 that really have none. Its competing phases and elements may have used any of our builds. Put on one zero, their energies agreed within 0.13 meV per atom in nine of ten, but about one magnetic run in fifty ended in another state."}, "notes": ["The moments are spins alone, and a site's is that within a sphere whose radius is about 0.4 of its atom's shortest bond.", "A label such as Mn1 counts that element's sites, in the structure's order.", "The polarisation is averaged over about 0.1 eV."], "caution": "Some of these results are doubtful; see the notes after them.", "structure": {"cell": {"a": 8.868, "b": 6.889, "c": 7.073, "beta": 109.64}, "sites": [["Mn", "2a", 0, 0, 0], ["Mn", "2b", 0, 0.0163, 0.5], ["Mn", "4c", 0.1493, 0.5349, 0.1677], ["Mn", "4c", 0.166, 0.5251, 0.652], ["O", "2a", 0, 0.707, 0], ["O", "4c", 0.0582, 0.5367, 0.3681], ["O", "4c", 0.1095, 0.0109, 0.307], ["F", "2a", 0, 0.3015, 0], ["F", "4c", 0.1575, 0.2159, 0.6725], ["F", "4c", 0.1826, 0.844, 0.6862], ["F", "4c", 0.2514, 0.0178, 0.044]], "relaxed_in": "r²SCAN+U (U = 1.7 eV on Mn)", "starting_structure": "a calculated one from the Materials Project"}, "values": {"magnetic_order": "ferromagnetic", "kind_of_order_is_decided_in_this_method": false, "net_moment_μB_per_formula_unit": 25.0, "magnetisation_T": 1.43, "site_moments_μB": {"Mn1": 3.89, "Mn2": 3.57, "Mn3": 3.42, "Mn4": 3.5, "O1": -0.1, "O2": -0.05, "O3": -0.09, "F1": 0.09, "F2": 0.09, "F3": 0.05, "F4": 0.04}, "spin_polarisation_at_fermi_level_percent": 100, "whole_band_gap_of_the_insulating_spin_eV": 4.59, "list_of_orders": [{"order": "parallel spins", "energy_meV_per_magnetic_atom": 0}, {"order": "spins opposed in none of the Mn3–Mn3 pairs at 2.90 Å, none of the Mn1–Mn4 pairs at 3.16 Å, none of the Mn2–Mn3 pairs at 3.21 Å, all of the Mn1–Mn3 pairs at 3.52 Å, none of the Mn3–Mn4 pairs at 3.70 Å, all of the Mn2–Mn4 pairs at 3.81 Å and all of the Mn3–Mn4 pairs at 3.90 Å", "energy_meV_per_magnetic_atom": 15.3}, {"order": "spins opposed in none of the Mn3–Mn3 pairs at 2.90 Å, none of the Mn1–Mn4 pairs at 3.16 Å, all of the Mn2–Mn3 pairs at 3.21 Å, none of the Mn1–Mn3 pairs at 3.52 Å, all of the Mn3–Mn4 pairs at 3.70 Å, all of the Mn2–Mn4 pairs at 3.81 Å and none of the Mn3–Mn4 pairs at 3.90 Å", "energy_meV_per_magnetic_atom": 19.2}, {"order": "spins opposed in all of the Mn3–Mn3 pairs at 2.90 Å, half of the Mn1–Mn4 pairs at 3.16 Å, half of the Mn2–Mn3 pairs at 3.21 Å, half of the Mn1–Mn3 pairs at 3.52 Å, all of the Mn3–Mn4 pairs at 3.70 Å, half of the Mn2–Mn4 pairs at 3.81 Å and none of the Mn3–Mn4 pairs at 3.90 Å", "energy_meV_per_magnetic_atom": 40}]}, "ground_state": {"method": "r²SCAN+U", "program": "dft", "energy_above_hull_meV_per_atom": 38}, "notes_on_the_results": {"notes": ["By their coarse meshes of k-points, the list's energies can be several meV off.", "This is the lowest state found from 18 collinear starts. The list's distances and energies, per Mn, are from rougher runs with fewer k-points, on the structure relaxed from parallel spins. The list leaves out further states, from +34 up.", "The electrons with a U may settle in several states, and this is the lowest that a search found in this cell.", "It is a half-metal, with its gap in the minority spin.", "The crystal comes out as a metal with its U, which suits insulators: a U favours moments, and an order of charges or orbitals that would open a gap can be missed."]}}